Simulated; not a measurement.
{"what": "the O 1s, Hf 4f and Ti 2p XPS lines at a defect", "defect": "interstitial O", "place": "2.1 Å from the electrode's outer plane at interface 2", "stack": "monoclinic HfO₂(001) between Ti₃AlC(001) electrodes", "series": ["XPS lines: Interstitial O, in a stack of monoclinic HfO₂(001) between Ti₃AlC(001) electrodes, by its depth", "XPS lines: Interstitial O at the interface, for monoclinic HfO₂ between electrodes, by the electrode"], "model": "The clean cell has 276 atoms and an area of 132 Å², with sides of 11.5 and 11.6 Å. It repeats the electrode and the oxide with no vacuum, so it's a shorted capacitor with two interfaces, whose outer planes of metal are 18.8 Å apart. The electrode is 5 atomic planes of cubic antiperovskite Ti₃AlC(001), ending in its planes of Ti and Al, as a stand-in for TiAlC. It's strained by −1.7% and −3.0% in the plane, to fit the oxide, which has r²SCAN's lattice. The oxide has its exact formula, with no further oxygen for the electrode. From interface 1 to 2, its planes of 10 cations have 10, 20, 20, 20, 20, 20 and 10 O atoms before, between and after them. The learned potential PET-MAD annealed its faces from 2200 K, with springs that kept the electrode whole and the layers from mixing. r²SCAN took the lowest of 2 such stacks, tried 14 local disturbances on it (none of the last round lowered it by over 0.06 eV), and relaxed its atoms and period. It is one model, and a real interface has many structures.", "method": "XPS binding energies by ΔSCF in VASP 6.6.1, with plane waves to 420 eV and PAW potentials, in the meta-GGA r²SCAN, the meta-GGA LAK and the GGA PBEsol, each self-consistent. A binding energy is the total energy with one core electron taken from one atom, less the ground state's, with the atoms held. The valence electrons relax about the hole. The hole is spherical and has no spin, and the other core electrons are frozen, so there are no multiplets, spin–orbit splittings, satellites or widths. The structures were relaxed beforehand in our DFT code's r²SCAN. The runs have the one k-point (¼, ¼, 0), 0.2 eV of Gaussian smearing and no spin. The electron goes to the Fermi level, so the cell stays neutral. The hole's periodic images are removed by this study's own model of a Gaussian charge between grounded plates, with the oxide's calculated optical permittivity. The metal's electrons screen the hole, partly on its own atom, whose gain is counted in the bands within about 1 eV of the Fermi level. Holes are made only in the metal and within about 5.5 Å of it, since in so small a cell a further one and its images can pull the oxide's conduction band down to the Fermi level. The defect has the lowest form that a search found near its site, from starts that were built by rule or proposed by learned potentials. It's named as it was built, and its bonds show what it became. Only a few of the added and near atoms have a hole. Most near ones were picked for a bond to an added atom or for the largest change of their potential in our DFT code, so they aren't typical. The Fermi level sets its charge. Its own images are removed by that model too, with the static permittivity and a charge that is fitted to the far atoms' levels. The PAW files are Al_GW, C, Hf_sv_GW, O and Ti_sv. Where mixing didn't settle, a run went on by direct minimisation, and any error from FEXCP is that first try's.", "known_errors": "Against measurements, this study's HSE06 values (r²SCAN's at metals) were off on average by 0.32 eV (28.4%) in 55 shifts of atoms at interfaces or defects (with the right sign in 50 of the 51 of 0.3 eV or more), 0.33 eV (12.1%) in 16 shifts between layers (with the right sign in 16 of the 16 of 0.3 eV or more) and 0.42 eV (42% of a typical shift of 1 eV) in 38 lines counted from another element's or from a metal's Fermi level. Our marks are 25% with nine right signs in ten for each of the first two groups, and 0.5 eV for the third. By those, the first misses. Without GeO₂'s values, whose miss led us to change Ge's PAW file, the first group was 0.29 eV (26.6%) off, and the first misses. 49 more measured values have no calculated one. A measured peak's assignment to a bonding is itself often inferred, and some were measured on another shell, as Ga's and Ge's 3d. Of the shifts in the first two groups, O's 12 were 0.50 eV (32.1%) off. As a test of the frozen core, HSE06's shifts between gas molecules were set against all-electron ΔSCF in PySCF: O 1s was, on average over 15 shifts, 0.02 eV (1%) off; Hf 4f was, on average over 3 shifts, 0.29 eV (21%) too large; Ti 2p was, in one shift, 0.29 eV (7%) too large. The oxide's binding energies include this model's interface dipole, and are probably too high: against 18 measurements, such stacks' barriers for electrons in our DFT code's HSE06 were 0.8 eV off on average (25%) with oxidised interfaces and 1.3 eV (42%) with stoichiometric ones, mostly too low. In r²SCAN, in two stacks on Ru, a 4 × 4 mesh of k-points lowered the metal's line by 0.12 to 0.13 eV, which can be most of a metal atom's shift, and six of the oxide's by up to 0.06 eV (6% of a shift of 1 eV). In four stacks, twice the area moved eight of the oxide's lines by −0.07 to +0.12 eV. It raised most those whose hole draws part of an electron into the oxide, as happens where the barrier is low. ", "notes": ["With the defect, 4 bonds beyond the defect's own atoms have formed or broken, so the changes include a rearrangement of the stack.", "No value is given where the hole and its periodic images pull an empty level of the oxide down to the Fermi level, and so draw electrons from the metal, which sudden photoemission need not do. That is so in r²SCAN, LAK and PBEsol for Hf137 in the clean stack and Hf140 in the clean stack.", "A hole within 3.5 Å of the metal can take much of an electron from it. Its value is then that of this well-screened state, which lies up to about 1 eV under the poorly screened one, may hold only part of the line's intensity, and doesn't count in a mean line. That is so in r²SCAN, LAK and PBEsol for Hf258 in the clean stack, Hf264 in the clean stack and Hf264 with the defect.", "With spin, our DFT code's r²SCAN gives some of the clean stack's atoms moments of up to 0.7 μB, which these runs lack."], "conventions": "A shift is positive where the binding energy is higher, and counts from a layer's mean line in the clean stack: O 1s and Hf 4f from that of the monoclinic HfO₂(001) and Ti 2p from that of the electrode. A mean line is that of the layer's regular inner atoms, with their mean initial state and the mean screening of up to three of them. In the oxide they are those 3 to 5.5 Å from the metal, which screens them more than it would a thick film, and so unevenly that this zero is uncertain by a few tenths of an eV. A shift's initial-state part is that of the core's Kohn–Sham level in the ground state, and its final-state part is the rest, which comes from how the hole is screened. Each binding energy is calculated as a difference from the same line in a gas, and put on an absolute scale by the measured O 1s at 539.9 eV in H₂O (as given in Huang, J. Chem. Theory Comput., 20, 7990, 2024) and Ti 2p₃/₂ at 465.4 eV in TiCl₄ (as given in Kahk, Faraday Discuss., 236, 364, 2022). A shift uses no measured value. Bader charges are our DFT code's, in r²SCAN, without the hole. Atoms keep their numbers in the clean stack. A depth counts from the plane that divides two layers, which an interface's own atoms can lie on either side of. Added atoms follow the last. A change is an atom's binding energy with the defect, less its own in the clean stack. Places in Å count from the defect's centre, with z across the layers.", "mean_lines_of_the_clean_stack": [{"line": "Ti 2p", "layer": "electrode", "inner_atoms": 10, "of_which_a_hole_counts_in_the_mean": 1, "shift_eV": "the zero", "Ti 2p₃/₂ binding energy from the Fermi level, eV": {"r²SCAN": 454.18, "LAK": 454.11, "PBEsol": 454.59}, "standard_deviation_of_their_initial_state_shifts_in_PBEsol_eV": 0.14}, {"line": "Hf 4f", "layer": "monoclinic HfO₂(001)", "inner_atoms": 15, "of_which_a_hole_counts_in_the_mean": 0, "shift_eV": "the zero", "standard_deviation_of_their_initial_state_shifts_in_PBEsol_eV": 0.2}, {"line": "O 1s", "layer": "monoclinic HfO₂(001)", "inner_atoms": 40, "of_which_a_hole_counts_in_the_mean": 3, "shift_eV": "the zero", "O 1s binding energy from the Fermi level, eV": {"r²SCAN": 531.75, "LAK": 531.73, "PBEsol": 531.76}, "standard_deviation_of_their_initial_state_shifts_in_PBEsol_eV": 0.21, "part of the line that is screening by the other layers, in the continuum model, eV": -0.27}], "the_same_atoms_in_the_clean_stack": [{"atom": "Hf264", "place": "2.6 Å into the monoclinic HfO₂(001) from the electrode's outer plane at interface 2", "bonds_angstrom": {"O273": 1.979, "O254": 2.004, "O248": 2.098, "O243": 2.288, "Al14": 2.911, "Ti15": 3.266}, "bader_charge": 2.02, "Hf 4f binding energy from the Fermi level, less that of gaseous HfF₄ from the vacuum, eV": {"r²SCAN": -9.02, "LAK": -8.92, "PBEsol": -8.84}, "its_gain_of_electrons_with_the_hole_in_r²SCAN": 0.94}, {"atom": "Ti15", "place": "in the electrode's outer plane at interface 2", "bonds_angstrom": {"C40": 2.101, "O275": 2.537, "Al14": 2.818, "Al13": 2.845, "Al16": 2.909, "Hf264": 3.266}, "bader_charge": 1.05, "Ti 2p shift, eV": {"r²SCAN": 0.22, "LAK": 0.24, "PBEsol": 0.19}, "parts_of_PBEsol's_shift_eV": {"initial_state": 0.41, "final_state": -0.22}, "Ti 2p₃/₂ binding energy from the Fermi level, eV": {"r²SCAN": 454.4, "LAK": 454.36, "PBEsol": 454.78}}, {"atom": "O253", "place": "3.2 Å into the monoclinic HfO₂(001) from the electrode's outer plane at interface 2", "bonds_angstrom": {"Hf259": 2.013, "Hf263": 2.082, "Hf233": 2.244}, "bond_angles_degrees": [103, 105, 147], "bader_charge": -1.38, "O 1s shift, eV": {"r²SCAN": -0.21, "LAK": -0.21, "PBEsol": -0.24}, "parts_of_PBEsol's_shift_eV": {"initial_state": -0.09, "final_state": -0.15}, "O 1s binding energy from the Fermi level, eV": {"r²SCAN": 531.54, "LAK": 531.51, "PBEsol": 531.52}, "its_gain_of_electrons_with_the_hole_in_r²SCAN": 0.0}], "with_the_defect": [{"place": "2.1 Å into the monoclinic HfO₂(001) from the electrode's outer plane at interface 2", "new_bonds_angstrom": {"Ti1–O269": 2.15, "Ti15–O277": 2.41, "Hf259–O277": 2.09, "Hf264–O277": 2.04}, "broken_bonds_angstrom": {"Ti15–O275": 2.86, "O240–Hf265": 3.01, "Hf265–O270": 3.46}, "atoms_with_a_hole": [{"atom": "O277", "which": "added", "place": "2.1 Å into the monoclinic HfO₂(001) from the electrode's outer plane at interface 2", "bonds_angstrom": {"Hf264": 2.043, "Hf259": 2.09, "Ti15": 2.409}, "bond_angles_degrees": [87, 134, 139], "bader_charge": -1.36, "O 1s shift, eV": {"r²SCAN": -1.27, "LAK": -1.32, "PBEsol": -1.14}, "parts_of_PBEsol's_shift_eV": {"initial_state": -0.48, "final_state": -0.66}, "O 1s binding energy from the Fermi level, eV": {"r²SCAN": 530.48, "LAK": 530.41, "PBEsol": 530.62}, "its_gain_of_electrons_with_the_hole_in_r²SCAN": 0.0}, {"atom": "Hf264", "which": "bonded to the added O", "place": "2.6 Å into the monoclinic HfO₂(001) from the electrode's outer plane at interface 2", "bonds_angstrom": {"O254": 2.03, "O277": 2.043, "O248": 2.086, "O273": 2.101, "O243": 2.354, "Al14": 3.032}, "bader_charge": 2.35, "Hf 4f binding energy from the Fermi level, less that of gaseous HfF₄ from the vacuum, eV": {"r²SCAN": -8.91, "LAK": -8.8, "PBEsol": -8.78}, "its_gain_of_electrons_with_the_hole_in_r²SCAN": 0.58, "change_eV": {"r²SCAN": 0.11, "LAK": 0.11, "PBEsol": 0.06}, "parts_of_PBEsol's_change_eV": {"initial_state": -0.24, "final_state": 0.3}}, {"atom": "Ti15", "which": "bonded to the added O", "place": "in the electrode's outer plane at interface 2", "bonds_angstrom": {"C40": 2.128, "O277": 2.409, "Al14": 2.756, "Al13": 2.782, "Al7": 2.943, "Al16": 3.102}, "bader_charge": 1.11, "Ti 2p shift, eV": {"r²SCAN": 0.22, "LAK": 0.22, "PBEsol": 0.21}, "parts_of_PBEsol's_shift_eV": {"initial_state": 0.47, "final_state": -0.26}, "Ti 2p₃/₂ binding energy from the Fermi level, eV": {"r²SCAN": 454.39, "LAK": 454.34, "PBEsol": 454.8}, "change_eV": {"r²SCAN": -0.01, "LAK": -0.02, "PBEsol": 0.02}, "parts_of_PBEsol's_change_eV": {"initial_state": 0.05, "final_state": -0.03}}, {"atom": "O253", "which": "3.0 Å from the defect's centre", "place": "3.2 Å into the monoclinic HfO₂(001) from the electrode's outer plane at interface 2", "bonds_angstrom": {"Hf259": 2.056, "Hf263": 2.063, "Hf233": 2.218}, "bond_angles_degrees": [104, 105, 151], "bader_charge": -1.37, "O 1s shift, eV": {"r²SCAN": -0.44, "LAK": -0.44, "PBEsol": -0.44}, "parts_of_PBEsol's_shift_eV": {"initial_state": -0.32, "final_state": -0.12}, "O 1s binding energy from the Fermi level, eV": {"r²SCAN": 531.31, "LAK": 531.28, "PBEsol": 531.32}, "its_gain_of_electrons_with_the_hole_in_r²SCAN": 0.0, "change_eV": {"r²SCAN": -0.23, "LAK": -0.23, "PBEsol": -0.19}, "parts_of_PBEsol's_change_eV": {"initial_state": -0.23, "final_state": 0.04}}], "near_atoms_angstrom": {"O277": [0.0, 0.0, 0.0], "Hf264": [1.03, -1.69, -0.49], "Hf259": [-0.4, 1.89, -0.79], "Ti15": [-0.69, -1.15, 2.0], "O269": [-1.99, 1.56, 0.66], "O239": [0.04, 0.86, -2.68], "O254": [-0.69, -2.43, -1.29], "Al13": [-0.94, 1.61, 2.26], "O253": [1.59, 2.24, -1.14], "O248": [2.36, -0.65, -1.71], "Ti6": [2.1, 1.36, 1.96], "O275": [-3.04, -1.1, 0.36], "Al14": [2.04, -1.26, 2.33], "O250": [-2.21, 1.64, -1.98], "Hf266": [-3.44, 0.66, -0.66], "O245": [-2.95, -0.84, -2.24], "O274": [-0.56, 3.8, 0.22]}, "PBEsol's initial-state changes of the near atoms' lines, with no hole, eV": {"Hf264 4f": -0.24, "Hf259 4f": 0.17, "Ti15 2p": 0.05, "O269 1s": -0.08, "O239 1s": -0.07, "O254 1s": -0.16, "Al13 2p": -0.09, "O253 1s": -0.23, "O248 1s": -0.05, "Ti6 2p": 0.06, "O275 1s": -0.15, "Al14 2p": -0.1, "O250 1s": 0.18, "Hf266 4f": -0.14, "O245 1s": 0.03, "O274 1s": -0.02}}], "agreement_of_the_functionals_on_the_changes": {"margin": 0.1, "all methods": {"on_each_atom's_sign": {"agree": 1, "disagree": 0, "too_close_to_tell": 2}, "on_each_pair's_order": {"agree": 2, "disagree": 0, "too_close_to_tell": 1}}, "LAK against r²SCAN": {"on_each_atom's_sign": {"agree": 2, "disagree": 0, "too_close_to_tell": 1}, "on_each_pair's_order": {"agree": 3, "disagree": 0}, "mean_difference": -0.00333, "mean_absolute_difference_as_percent_of_the_mean_size": 2.9, "mean_absolute_difference_in_changes_between_atoms_as_percent_of_their_mean_size": 2.9}, "PBEsol against r²SCAN": {"on_each_atom's_sign": {"agree": 1, "disagree": 0, "too_close_to_tell": 2}, "on_each_pair's_order": {"agree": 2, "disagree": 0, "too_close_to_tell": 1}, "mean_difference": 0.00667, "mean_absolute_difference_as_percent_of_the_mean_size": 34.3, "mean_absolute_difference_in_changes_between_atoms_as_percent_of_their_mean_size": 26.5}}, "median minutes for one hole on 32 CPUs, with each functional starting from the last one's orbitals": {"PBEsol": 24.1, "r²SCAN": 15.4, "LAK": 22.0}, "run_times": ["single points of the ground state in VASP, in PBEsol, then r²SCAN, then LAK, 2 runs (276 to 277 atoms): 2,807 to 4,278 s each on 32 vCPUs (Intel Xeon).", "single points with a core hole in VASP, in PBEsol, then r²SCAN, then LAK, 14 runs (276 to 277 atoms): 1,965 to 7,673 s each on 32 vCPUs (AMD EPYC, Intel Xeon)."]}